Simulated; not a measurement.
{"formula": "Ca2PtIn6", "space_group": "P-3m1", "property": "plasma frequency and Fermi velocity", "method": {"name": "r²SCAN", "program": "The DFT code and BoltzTraP2 26.3.1", "known_error": "In our tests on 28 metals, its plasma frequencies missed the measured ones by 13% in the median and were mostly too high, most of all in the magnets Fe and FeSn, at 1.7 and 2.6 times the measured."}, "notes": ["BoltzTraP2 interpolated the bands from 120 irreducible k-points. The sums over the Fermi surface are at 300 K, without spin–orbit coupling. The plasma frequency is Drude's, unscreened. All electrons are taken to have one mean free path λ, which isn't calculated. Correlations that make electrons heavier are left out."], "values": {"plasma_frequency_eV": 4.73, "rms_fermi_velocity_1e5_m_per_s": 7.09, "resistivity_times_mean_free_path_1e-16_ohm_m2": 16.3, "lowest_plasma_frequency_eV": 4.54, "highest_plasma_frequency_eV": 4.82, "resistivity_times_mean_free_path_along_best_axis_1e-16_ohm_m2": 15.9, "resistivity_times_mean_free_path_along_worst_axis_1e-16_ohm_m2": 17.4}, "structure": {"cell": {"a": 6.339, "c": 6.413}, "sites": [["Ca", "2d", "1/3", "2/3", 0.1361], ["Pt", "1a", 0, 0, 0], ["In", "6i", 0.172, 0.828, 0.6874]], "relaxed_in": "r²SCAN", "starting_structure": "a calculated one from the Alexandria database"}, "ground_state": {"method": "r²SCAN", "program": "dft", "energy_above_hull_meV_per_atom": 104, "magnetic_order": "none"}, "notes_on_the_results": {"notes": ["The plasma frequency is 4.82 eV in the ab plane and 4.54 along c, with a root mean square of 4.73. On their own k-mesh, these sums have 0.42 states per eV and atom at the Fermi level.", "The resistivity times λ is 15.9 × 10⁻¹⁶ Ω m² in the ab plane and 17.4 along c, with a harmonic mean of 16.3."]}, "run_times": {"this_property": ["r²SCAN single point with band energies (9 atoms, 180 k-points, bands at 62 k-points): 19 s on 4 vCPUs (AMD EPYC).", "r²SCAN single point with band energies, 2 runs (9 atoms, 180 k-points): 9 s (bands at 120 k-points) and 48 s (bands at 320 k-points) on 16 vCPUs.", "BoltzTraP2, band interpolation and Boltzmann transport, 2 runs (9 atoms, 5 bands): 8 s (62 irreducible k-points) and 11 s (120 irreducible k-points) on 4 vCPUs (AMD EPYC).", "Together these used 18 vCPU-minutes."]}}